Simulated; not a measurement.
{"formula": "CuNi2Ge4O12", "space_group": "P-1", "property": "band gap", "method": {"name": "HSE06, without phonons or spin–orbit coupling", "program": "dft", "known_error": "In our tests on 44 magnetic insulators of 3d metals, HSE06 missed the measured gap, mostly an edge of absorption, by 0.7 eV on average, and was usually too wide."}, "notes": ["Whether the gap is direct is judged in the zone of the magnetic cell, which is twice as large as the crystal's primitive cell and folds its bands.", "HSE06 can hold up moments and open a false gap in a compound that is really a metal, as many with one d electron or a mixed valence are.", "The remaining notes are on the crystal's structure and ground state.", "r²SCAN binds monovalent Cu in oxides too weakly against divalent Cu and the metal, by about 0.1 eV for each Cu atom in our test against measurement. So it makes Cu₂O unstable against CuO and Cu, though the real one is stable.", "r²SCAN+U can choose the wrong magnetic order, or give one to a crystal that really has none."], "values": {"band_gap_eV": 1.07, "gap_type": "indirect", "least_direct_gap_eV": 1.11, "sizes_of_the_largest_moments_within_atomic_spheres_μB": {"Ni": 1.67, "O": 0.44, "Cu": 0.3}}, "structure": {"cell": {"a": 4.625, "b": 7.131, "c": 7.189, "alpha": 110.8, "beta": 101.53, "gamma": 92.31}, "sites": [["Cu", "1a", 0, 0, 0], ["Ni", "2i", 0.0338, 0.4333, 0.1791], ["Ge", "2i", 0.3991, 0.7661, 0.6142], ["Ge", "2i", 0.4635, 0.2372, 0.8224], ["O", "2i", 0.2038, 0.5496, 0.6147], ["O", "2i", 0.2227, 0.3955, 0.9347], ["O", "2i", 0.2387, 0.2041, 0.2342], ["O", "2i", 0.2553, -0.0013, 0.6745], ["O", "2i", 0.2613, 0.8111, 0.9951], ["O", "2i", 0.3579, 0.6859, 0.3418]], "relaxed_in": "r²SCAN+U (U = 2.4 eV on Ni)", "starting_structure": "a calculated one from the Open Quantum Materials Database"}, "ground_state": {"method": "r²SCAN+U", "program": "dft", "energy_above_hull_meV_per_atom": 160, "band_gap_eV": 0.56, "magnetic_order": "antiferromagnetic"}, "run_times": {"this_property": ["HSE06 single point with band energies (38 atoms, 20 k-points, bands at 10 k-points, spin-polarised): 74 s on 32 vCPUs (AMD EPYC)."]}}